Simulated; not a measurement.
{"formula": "BaVO3Cl", "space_group": "Pnma", "property": "Seebeck coefficient against doping and temperature", "of": {"carriers": "holes"}, "method": {"name": "Boltzmann equation at a constant relaxation time, on HSE06's bands with spin–orbit coupling, as our own script fitted them to its levels and r²SCAN's", "program": "The DFT code and BoltzTraP2 26.3.1", "known_error": "In our only tests with gaps over 1 eV in r²SCAN, on three oxides and TiCoSb, whose gaps reach 2.2 eV, it fell short of all 14 measured coefficients, typically by a third. Our checks add no k-points between the lines that a note describes, so a value can occasionally be off by several times what they show, above all where many bands cross near an edge, as in a supercell."}, "notes": ["Each mass is that of one parabolic band with as many holes and the same conductivity or Seebeck coefficient.", "While one sign of carrier conducts, the coefficient depends on how the relaxation time changes with energy, and not on its length. The second set of values has scattering in proportion to the density of states, which in doped crystals missed measurements by more, nearly always falling short, and sometimes had the wrong sign.", "The highest power factor is sought among the dopings of 10¹⁷ to 10²¹ per cm³ that give the coefficient the carriers' own sign, and leave the Fermi level within 0.5 eV of the gap.", "Doping only moves the Fermi level in the static crystal's bands, which is crude at 10²¹ per cm³. Phonon drag and polarons are left out, and whether the crystal can be so doped or so heated isn't calculated.", "The remaining notes are on the crystal's structure and ground state.", "In our tests on thirteen oxides of pentavalent V, the gap in r²SCAN was from 13% narrower than the measured one to 30% wider, and more often wider."], "caution": "Some of these results are doubtful; see the notes after them.", "values": {"net_doping_per_cm3": [1e+18, 1e+19, 1e+20, 1e+21], "seebeck_coefficient_microvolt_per_K": {"300 K": [721, 522, 324, 121], "600 K": [759, 561, 362, 159], "900 K": [792, 594, 396, 196]}, "seebeck_coefficient_with_scattering_by_density_of_states_microvolt_per_K": {"300 K": [721, 522, 324, 129], "600 K": [758, 559, 360, 156], "900 K": [784, 585, 386, 185]}, "seebeck_coefficient_by_axis_microvolt_per_K": {"a": {"300 K": [null, null, null, null], "600 K": [null, null, null, null], "900 K": [null, null, null, null]}, "b": {"300 K": [725, 526, 328, 124], "600 K": [758, 560, 360, 156], "900 K": [786, 587, 388, 187]}, "c": {"300 K": [664, 466, 266, 51], "600 K": [725, 527, 328, 135], "900 K": [803, 605, 408, 224]}}, "conductivity_over_relaxation_time_1e18_per_ohm_m_s": {"300 K": [0.0068, 0.068, 0.68, 6.0], "600 K": [0.0047, 0.047, 0.46, 4.1], "900 K": [0.0031, 0.031, 0.31, 2.8]}, "conductivity_over_relaxation_time_by_axis_1e18_per_ohm_m_s": {"a": {"300 K": [null, null, null, null], "600 K": [null, null, null, null], "900 K": [null, null, null, null]}, "b": {"300 K": [0.019, 0.19, 1.9, 17], "600 K": [0.013, 0.13, 1.3, 11], "900 K": [0.0086, 0.086, 0.85, 7.5]}, "c": {"300 K": [0.0016, 0.016, 0.15, 0.9], "600 K": [0.00071, 0.0071, 0.069, 0.51], "900 K": [0.00045, 0.0045, 0.044, 0.38]}}, "fermi_level_below_the_valence_band_top_eV": {"300 K": [-0.17, -0.11, -0.05, 0.03], "600 K": [-0.38, -0.26, -0.14, -0.01], "900 K": [-0.61, -0.44, -0.26, -0.07]}, "conductivity_mass_in_electron_masses": {"300 K": [4.1, 4.1, 4.2, 4.7], "600 K": [6.0, 6.0, 6.1, 7.0], "900 K": [9.0, 9.0, 9.1, 10]}, "seebeck_mass_in_electron_masses": {"300 K": [5.8, 5.8, 5.7, 4.6], "600 K": [3.9, 3.9, 3.9, 3.3], "900 K": [3.4, 3.4, 3.3, 3.1]}, "highest_power_factor_over_relaxation_time_1e10_W_per_m_K2_s": {"300 K": 11, "600 K": 11, "900 K": 11}, "doping_at_that_power_factor_per_cm3": {"300 K": 5e+20, "600 K": 7e+20, "900 K": 1e+21}, "seebeck_coefficient_at_that_power_factor_microvolt_per_K": {"300 K": 186, "600 K": 197, "900 K": 200}, "gap_of_these_bands_eV": 3.63}, "structure": {"cell": {"a": 10.516, "b": 5.271, "c": 7.387}, "sites": [["Ba", "4c", 0.1958, 0.25, 0.0972], ["V", "4c", 0.0428, 0.25, 0.5485], ["O", "4c", 0.143, 0.25, 0.7142], ["O", "8d", 0.0932, 0.5073, 0.4058], ["Cl", "4c", 0.3956, 0.25, 0.4251]], "relaxed_in": "r²SCAN", "starting_structure": "a calculated one from the Materials Project"}, "ground_state": {"method": "r²SCAN", "program": "dft", "energy_above_hull_meV_per_atom": 0, "magnetic_order": "none"}, "notes_on_the_results": {"notes": ["The bands are r²SCAN's, corrected by a fit to HSE06's own levels at 38 k-points. Near the edges the fit misses a point that is left out of it by about 4 meV, on average.", "The bands have a gap of 3.63 eV, against a gap of 2.51 eV in r²SCAN with spin–orbit coupling.", "Within 0.3 eV of their top, the valence bands have maxima at the zone-boundary point k = (0, 0, 0.5) (one valley, shared by 2 bands), at Γ (one valley, 0.20 eV lower) and at a point near k = (0.5, 0.18, 0.44) (2 valleys, 0.23 eV lower). Here k is in the reciprocal axes of the conventional cell. Valleys with a barrier of under 15 meV between them count as one. Where two bands cross, the interpolation can make the crossing look like a valley.", "The sums count the calculated bands' states within 1.2 eV of the band edges, with BoltzTraP2's limit on the Fermi function's argument (fd._FD_XMAX) set to 60. For the second set, our script finds the mean squared velocity at each energy in bins of 0.005 meV, on up to eight randomly shifted k-meshes.", "BoltzTraP2 interpolated the bands from 133 k-points that symmetry leaves distinct, and misses further points near the edges by about 1 meV. The crystal's lattice planes lie up to 10.5 Å apart, so each k-point near a band edge was put on a line of 12 across the zone, at right angles to those planes. As a check, the sums were repeated with lines of half as many, and with a Fourier series that is smoother from one line to the next, each time with other random shifts. That changes the given tables of Seebeck coefficients and conductivities by 2% or less, with a coefficient's size taken as at least 86 μV/K and at most 500. Any that it changes by over 5%, or doesn't give, is null, as is an axis's coefficient wherever its conductivity is. So is any mass or power factor that rests on one, or itself changes by over 10%, or whose best doping isn't settled. The values along an axis are null wherever it conducts under 2% as well as the best, since the fit's errors of a few meV can exceed the bands' own dispersion along it.", "The values without an axis are for grains of all orientations side by side. It can conduct under 5% as well along a and along c as it does at best, so the coefficient there is of little use."]}, "run_times": {"this_property": ["r²SCAN+SOC single point with band energies, 4 runs (24 atoms, 45 k-points): from 14 s (bands at 3 k-points) to 39 s (bands at 51 k-points) on 16 vCPUs (AMD EPYC), summing to 93 s.", "Gaussian-process model of a hybrid's correction to the bands, 3 runs: 1 to 2 s each on 4 vCPUs (Intel Xeon), summing to 4 s.", "HSE06+SOC single point with band energies, 5 runs (24 atoms, 18 k-points, bands at 6 k-points, light settings): 98 s to 3.0 min each on 32 vCPUs (AMD EPYC), summing to 10 min.", "r²SCAN+SOC single point with band energies, 2 runs (24 atoms, 45 k-points): 78 s (bands at 44 k-points) and 87 s (bands at 43 k-points) on 16 vCPUs (Intel Xeon).", "BoltzTraP2, band interpolation and Boltzmann transport, 3 runs (24 atoms, 24 bands): from 16 s to 26 s (both of those: 133 irreducible k-points) on 4 vCPUs (AMD EPYC), summing to 62 s.", "BoltzTraP2, band interpolation and search for valleys (24 atoms, 24 bands, 52 irreducible k-points): 3 s on 4 vCPUs (AMD EPYC).", "Together these used 6.8 vCPU-hours."]}}